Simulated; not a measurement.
{"formula": "HgH4TeO6", "space_group": "Pna2_1", "property": "refractive index and optical absorption", "method": {"name": "r²SCAN+rVV10 by independent particles, moved to HSE06's gap, without excitons, local fields, phonons or spin–orbit coupling", "program": "dft", "known_error": "In our tests on 54 crystals with direct gaps over 1.2 eV, it missed the refractive index measured below the gap by 3% on average, while Abbe numbers were about a quarter too high, and absorption near the edge was often only half the measured."}, "notes": ["The remaining notes are on the crystal's structure and ground state.", "The gap in r²SCAN+rVV10 is typically 20 to 30% too narrow, by our tests."], "caution": "The crystal's structure or ground state is in some doubt; see the notes after the results.", "structure": {"cell": {"a": 10.469, "b": 6.089, "c": 7.958}, "sites": [["Hg", "4a", 0.0134, 0.1336, 0], ["H", "4a", 0.0892, 0.4992, 0.2769], ["H", "4a", 0.1436, 0.2833, 0.5721], ["H", "4a", 0.2105, 0.863, 0.7508], ["H", "4a", 0.24, 0.9212, 0.2824], ["Te", "4a", 0.1411, 0.6389, 0.9905], ["O", "4a", 0.0144, 0.8209, 0.0929], ["O", "4a", 0.0142, 0.4428, 0.906], ["O", "4a", 0.1249, 0.8045, 0.7844], ["O", "4a", 0.1549, 0.4574, 0.1894], ["O", "4a", 0.2211, 0.9629, 0.4005], ["O", "4a", 0.2317, 0.3418, 0.5787]], "relaxed_in": "r²SCAN+rVV10", "starting_structure": "a calculated one from the Materials Project"}, "values": {"refractive_index_at_long_wavelengths": 1.79, "electronic_permittivity": 3.22, "refractive_index_at_589_nm": 1.82, "refractive_index_at_589_nm_by_polarisation": {"along a": 1.8, "along b": 1.89, "along c": 1.79}, "birefringence_at_long_wavelengths": 0.092, "birefringence_at_589_nm": 0.099, "abbe_number": 40, "onset_of_direct_absorption_at_1_per_μm_eV": 4.54, "onset_above_band_gap_eV": 0.53, "onset_of_direct_absorption_at_10_per_μm_eV": 5.53, "direct_absorption_at_589_nm_per_μm": 0, "efficiency_of_an_ideal_solar_cell_0.5_μm_thick_by_direct_absorption_percent": 0.0}, "ground_state": {"method": "r²SCAN+rVV10", "program": "dft", "energy_above_hull_meV_per_atom": 0, "magnetic_order": "none"}, "notes_on_the_results": {"notes": ["Every transition is moved up by 1.20 eV, which makes the least direct gap 4.03 eV, as in HSE06. That is also its band gap, to within 0.02 eV.", "The transition across r²SCAN+rVV10's least direct gap, at Γ, is forbidden or nearly so: its Kane energy 2|p|²/m is under 0.01 eV. The first transition at that point whose mean Kane energy is 1 eV or more lies 1.28 eV higher.", "Direct absorption that is under 1 per μm, but can still matter in a thick piece, begins at the least direct gap of 4.03 eV.", "The polarisations' onsets lie close together: their spread, from where one reaches 1 per μm to where all do, is 0.06 eV.", "Up to 11 eV, the mean ε₂, smoothed by 0.1 eV, has a peak of 2.2 at 7.4 eV.", "Local fields would lower the index and the absorption most for light polarised perpendicular to its chains. If p, d or f levels of Hg and Te form a band edge, spin–orbit coupling mixes them, which can brighten a weak or forbidden transition, though not one that parity forbids.", "The onsets share the error of HSE06's gap. In our tests on crystals other than halides to which it gave 4 to 6 eV, HSE06 missed 14 measured band gaps by 0.4 eV on average, nearly always too narrow, and 28 edges of absorption by as much, either way.", "The remaining notes are on the crystal's structure and ground state.", "Learned potentials relaxed some other structures of this formula and put them higher, and DFT didn't calculate them, so one may still be lower."]}, "run_times": {"this_property": ["HSE06 single point with band energies (48 atoms, 24 k-points, bands at 5 k-points): 45 s on 32 vCPUs (AMD EPYC).", "r²SCAN+rVV10 single point with independent-particle optics (48 atoms, 36 k-points, 18-point k-mesh for the optics, 272 bands, k·p interpolation between the k-points): 64 s on 16 vCPUs (AMD EPYC).", "r²SCAN+rVV10 single point with independent-particle optics (48 atoms, 36 k-points, 1 k-point for the optics, 69 empty bands): 36 s on 16 vCPUs (AMD EPYC).", "Together these used 51 vCPU-minutes."]}}